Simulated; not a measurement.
{"formula": "Cs3AcSb2O6", "space_group": "P-3m1", "property": "relaxed structure and formation energy", "method": {"name": "r²SCAN+rVV10", "program": "dft", "known_error": "On compounds with a large volume per atom in our tests, it missed measured formation enthalpies by 0.06 eV per atom and volumes by 1.7% on average."}, "notes": ["A learned potential took the relaxation's first steps, and DFT finished it. No distortion of lower symmetry was looked for, except any that an order of spins or orbitals brings, so the crystal may be unstable against one.", "The values with spin–orbit coupling rest on a further run, with no atom moved. All the others leave it out.", "The hull is built from a list of measured and predicted phases of these elements, in the same method. Most of those were relaxed by a learned potential and then loosely by DFT, which in a few left the potential's cell as it was.", "A label such as Cs1 counts that element's sites, in the structure's order.", "The formation energy is relative to bcc Cs, fcc Ac, rhombohedral Sb and O₂ molecules.", "Our list of phases has no other structure of this formula, so none was compared.", "Actinium has no stable isotope, so this crystal is radioactive.", "The gap in r²SCAN+rVV10 is typically 20 to 30% too narrow, by our tests."], "values": {"formation_energy_eV_per_atom": -2.18, "energy_above_hull_meV_per_atom": 0, "cohesive_energy_eV_per_atom": 4.58, "band_gap_eV": 3.3, "gap_is_direct": false, "least_direct_gap_eV": 3.41, "density_g_per_cm3": 5.66, "volume_Å3_per_atom": 23.6, "magnetic_order": "none", "formation_energy_with_spin_orbit_eV_per_atom": -2.175, "band_gap_with_spin_orbit_eV": 3.29, "least_direct_gap_with_spin_orbit_eV": 3.35, "dimensions_of_bonding": 3, "is_polar": false, "nearest_neighbours_Å": {"Sb–O": 1.94, "Ac–O": 2.49, "Cs–O": 3.19}, "neighbours": {"Cs1": "6 O at 3.19 Å", "Cs2": "9 O (6 at 3.23 and 3 at 3.24 Å)", "Ac": "6 O at 2.49 Å [AcO₆ octahedron]", "Sb": "3 O at 1.94 Å [SbO₃ trigonal pyramid]", "O": "1 Sb at 1.94 Å, 1 Ac at 2.49 Å and 4 Cs (1 at 3.19, 2 at 3.23 and 1 at 3.24 Å)"}, "shortest_distances_of_other_pairs_Å": {"Cs–Sb": 3.68, "Cs–Ac": 3.94}, "lowest_mixture_of_other_formulas": [{"formula": "Cs4Sb2O5", "space_group": "Pnma", "share_of_atoms": 0.655, "formation_energy_eV_per_atom": -1.707, "structure_is_by_analogy": true}, {"formula": "Ac3SbO7", "space_group": "Cmcm", "share_of_atoms": 0.306, "formation_energy_eV_per_atom": -3.171, "structure_is_by_analogy": true}, {"formula": "CsSb2", "space_group": "C2/m", "share_of_atoms": 0.024, "formation_energy_eV_per_atom": -0.45, "structure_is_by_analogy": true}, {"formula": "CsSbO2", "space_group": "C2/c", "share_of_atoms": 0.016, "formation_energy_eV_per_atom": -1.683, "structure_is_from": "the Materials Project"}], "energy_above_that_mixture_meV_per_atom": -56}, "structure": {"cell": {"a": 6.439, "c": 7.886}, "sites": [["Cs", "1a", 0, 0, 0], ["Cs", "2d", "1/3", "2/3", 0.3362], ["Ac", "1b", 0, 0, 0.5], ["Sb", "2d", "1/3", "2/3", 0.8031], ["O", "6i", 0.1805, 0.8195, 0.6857]], "relaxed_in": "r²SCAN+rVV10", "before_relaxation": {"source": "a calculated one from the Alexandria database", "space_group": "P-3m1", "cell": {"a": 6.555, "c": 8.104}, "sites": [["Cs", "1a", 0, 0, 0], ["Cs", "2d", "1/3", "2/3", 0.334], ["Ac", "1b", 0, 0, 0.5], ["Sb", "2d", "1/3", "2/3", 0.7934], ["O", "6i", 0.1794, 0.8206, 0.6809]]}}, "notes_on_the_results": {"notes": ["Through its 6 O, Ac shares corners with 6 Sb. Through its 3 O, Sb shares corners with 3 Ac. That count leaves out Cs.", "The relaxed crystal is itself among the listed phases, one from Alexandria.", "No moments survive from a start with parallel spins.", "The band gap is indirect, from L to K. The least direct gap lies at Γ."]}, "run_times": {"relaxation_and_ground_state": ["The learned potential PET-MAD, first guess at the structure, which DFT may not use (12 atoms): 12 s on 4 vCPUs (AMD EPYC).", "r²SCAN+rVV10 single point, 3 runs (12 atoms): from 14 s (18 k-points) to 51 s (36 k-points, spin-polarised) on 4 vCPUs, summing to 87 s.", "r²SCAN+rVV10 relaxation (12 atoms, 36 k-points, 7 steps): 2.1 min on 4 vCPUs (Intel Xeon).", "r²SCAN+rVV10 single point with band energies, 2 runs (12 atoms, 36 k-points, bands at 65 k-points): 12 to 16 s each on 16 vCPUs.", "r²SCAN+rVV10+SOC single point with band energies (12 atoms, 18 k-points, bands at 9 k-points): 31 s on 16 vCPUs (AMD EPYC).", "Together these used 31 vCPU-minutes."]}}